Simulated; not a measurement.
{"formula": "NbV2C", "space_group": "Cmcm", "property": "orbital make-up of the electronic states", "method": {"name": "r²SCAN, with Löwdin's projections of the states", "program": "our DFT code", "known_error": "In our tests on 61 crystals, our DFT code and VASP agreed within 0.05 eV on a centre and 1 point on a share nine times in ten, but another choice of orbitals often changes a share by 10 to 60% of itself, and typically moves a centre by 0.1 eV, or by 0.3 for an early metal's d and 0.7 for a metal's p."}, "notes": ["Our DFT code projects the states on free atoms' orbitals, made orthogonal by Löwdin's method, and our own script averages over energy, so counts and shares are approximate.", "A shell's centre is the mean energy of the middle 80% of its filled states, over all its element's atoms, and its marks are the means around their 10% and 90% points. Its count includes its share of the bonds, so a formally empty shell has one too.", "Energies are from the Fermi level, and states are counted down to −17 eV. A shell may have gaps between its marks, so its centre is a mean and needn't be a level. Weight in a distant band can pull a mark far out, and the centre too.", "Densities of states are of both spins, and are converged to about 5%, except beside narrow peaks and in dips. Those at the Fermi level are averaged over about 0.1 eV, so beside a steep edge they take in its tail.", "The rest of the states lies in shells that aren't named, such as most elements' outer s, or in no orbital, as between the atoms. Most metals' empty p shells aren't projected on, so their neighbours' counts and shares take in part of that weight."], "structure": {"cell": {"a": 3.088, "b": 8.873, "c": 6.915}, "sites": [["Nb", "4c", 0, 0.0431, 0.25], ["V", "8f", 0, 0.3434, 0.0568], ["C", "4c", 0, 0.7588, 0.25]], "relaxed_in": "r²SCAN", "starting_structure": "a calculated one from the Alexandria database"}, "values": {"filled_shells": {"Nb 4d": {"electrons_per_atom": 4.2, "centre_eV": -2.34, "lower_mark_eV": -5.4, "upper_mark_eV": -0.8}, "V 3d": {"electrons_per_atom": 3.9, "centre_eV": -1.88, "lower_mark_eV": -4.8, "upper_mark_eV": -0.4}, "C 2p": {"electrons_per_atom": 3.4, "centre_eV": -4.2, "lower_mark_eV": -5.6, "upper_mark_eV": -1.9}}, "states_at_the_fermi_level_per_eV_per_atom": 0.43, "mean_states_per_eV_per_atom_in_ranges_from_the_fermi_level": {"−1.5 to 0 eV": 0.94, "−0.3 to 0 eV": 0.59, "0 to 0.3 eV": 0.35, "0 to 1.5 eV": 0.51}, "shares_at_the_fermi_level_percent": {"V 3d": 71, "Nb 4d": 20, "C 2p": 3, "the rest": 6}, "states_at_the_fermi_level_per_eV_per_atom_of_its_element": {"Nb 4d": 0.34, "V 3d": 0.61, "C 2p": 0.043}}, "ground_state": {"method": "r²SCAN", "program": "our DFT code", "energy_above_hull_meV_per_atom": 27, "magnetic_order": "none"}, "notes_on_the_results": {"notes": ["Within 1.5 eV of the Fermi level the density of states, per eV and atom and averaged over about 0.1 eV, is highest (1.47) at the lower end of that range. Within 1.5 eV of the Fermi level it is lowest (0.32) at +0.30 eV."]}, "run_times": {"this_property": ["Our DFT code, r²SCAN single point with density of states (8 atoms, 720 k-points, 4,840-point k-mesh for the density of states): 22 s on 16 vCPUs (AMD EPYC)."]}}